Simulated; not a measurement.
{"formula": "DyNiIn", "space_group": "P-62m", "property": "Bader charges", "method": {"name": "r²SCAN, with Bader's analysis of the density", "program": "our DFT code", "known_error": "In our tests on ten compounds of lanthanides with 4f in the core, our DFT code's charge on the lanthanide was 0.03 to 0.08 e higher than VASP's, and no other element's differed by more."}, "notes": ["Sites are numbered by element in the order of the structure's list, and are given only where an element's atoms differ by 0.05 e or more.", "A Bader charge is not an oxidation state: in a salt it's usually smaller, and in an alloy it also counts how the atoms share the space.", "Our own script averages the atoms' charges, and gives any maximum of the density on a bond between two like atoms of a non-metal or metalloid to those atoms.", "Electrons between the atoms, as in an electride, count as an atom's unless the density has a maximum there.", "The remaining notes are on the crystal's structure and ground state.", "Dy is calculated as trivalent, with its 4f electrons held in the core, so their moment and levels are left out. Its PAW file is pslibrary's, regenerated with an added f projector that was set by agreement with VASP."], "caution": "The crystal's structure or ground state is in some doubt; see the notes after the results.", "structure": {"cell": {"a": 7.407, "c": 3.749}, "sites": [["Dy", "3f", 0.4114, 0, 0], ["Ni", "1a", 0, 0, 0], ["Ni", "2d", "1/3", "2/3", 0.5], ["In", "3g", 0.7462, 0, 0.5]], "relaxed_in": "r²SCAN", "starting_structure": "a calculated one from the Materials Project"}, "values": {"mean_charges_e": {"Dy": 1.46, "Ni": -1.08, "In": -0.38}, "charges_of_unlike_sites_e": {"Ni1": -0.84, "Ni2": -1.2}, "mean_basin_volumes_Å3": {"Dy": 17.1, "Ni": 19.3, "In": 22.9}}, "ground_state": {"method": "r²SCAN", "program": "our DFT code", "energy_above_hull_meV_per_atom": 5, "magnetic_order_without_4f_moments": "none"}, "notes_on_the_results": {"notes": ["The remaining notes are on the crystal's structure and ground state.", "Learned potentials relaxed some other structures of this formula and put them higher, and DFT didn't calculate them, so one may still be lower."]}, "run_times": {"this_property": ["Our DFT code, r²SCAN single point with Bader charges (9 atoms, 637 k-points): 36 s on 4 vCPUs (AMD EPYC)."]}}